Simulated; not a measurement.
{"film": "amorphous In–Ga–Zn oxide (In:Ga:Zn = 4:2:3)", "defect": "an oxygen vacancy", "method": "Plane-wave PAW DFT in VASP 6.6.1, with the potentials In_d, Ga_d_GW, Zn, O and H, at 450 eV, in a periodic amorphous cell of about 72 metal atoms, made self-consistent at the one k-point (¼, ¼, ¼). Each run begins with a rough one in PBEsol, which in a charged cell gives a BRMIX warning, as it starts from neutral atoms. Every run is a single point at a structure that r²SCAN relaxed in our DFT code, in a cell that a learned potential had quenched. A defect's structure is a minimum from a search about one site. It needn't be the lowest there, nor its charge the stable one. The cell has one defect for about 100 O, and a uniform background cancels any charge. Its O are matched to the perfect film's by the least movement, which also names any vacant site, and a distance from the defect is from the nearest of that site and its H. The O K edge is the absorption of X-rays by one O's 1s electron, in the dipole approximation, as the mean of three polarisations. The cell is made self-consistent, without spin, with a whole 1s electron or half of one taken from that O and from the cell, in the meta-GGA r²SCAN or LAK. With that density held, the empty levels are found at four special k-points. A line's energy is its level, plus the cost in total energy of the whole hole in the same functional, plus one constant for each method, which puts crystalline ZnO's highest peak at 537.6 eV, the median of seven published spectra, which span 1.1 eV. Lines are Gaussians, 1 eV wide at half height, and there are no vibrations or excitations of a second electron. Everything is for 528 to 548 eV. The edge is where the cross-section first reaches 0.25 Mb, the mean energy is weighted by it, and a peak is a maximum that stands out by 3% of the highest. An initial-state shift is the depth of r²SCAN's 1s level with no hole, less the mean in the perfect cell. For that, the levels of the half of the atoms that lie furthest from the defect are aligned with the perfect cell's. The O is the hydroxyl's, or at a vacancy the one within 4 Å whose level the vacancy changes most, up or down. It's compared with the O at the same site of the perfect film. A film's spectrum would be the mean over all its O. In, Ga and Zn count as bonded to O within 2.65, 2.35 and 2.5 Å, and to H within 2.45, 2.2 and 2.25, and H to O within 1.3.", "film's_making": "The film is modelled by 6 cubic, periodic and stoichiometric cells of 168 atoms, with no surface and no hydrogen of their own. A learned potential cooled each from a melt, at 10 K/ps from 1,900 to 700 K, at no pressure. 2 more of this film's cells were dropped for beginning to crystallise. r²SCAN relaxed the cells to zero pressure, though a cube keeps a shear stress of about 1 GPa, and aged them: it put a vacancy (neutral, and +2) or a proton at each O, or a hydride beside each metal atom, relaxed, undid that and relaxed again, and kept any form that was over 0.04 eV lower with no O–O or metal–metal bond. A wider search can still find lower ones. A sputtered or ALD film isn't made so, and its structure may differ.", "known_errors": "At three sites in r²SCAN with a whole hole, a 3×3×3 mesh in place of the four k-points changed the cross-section by 1% on average, and moved the edge and peaks by at most 0.1 eV, though a faint peak can come or go. No larger cell was tried, and no second code has repeated a spectrum.", "lab_check": "Six measured peaks of crystalline β-Ga₂O₃, In₂O₃ and Mg(OH)₂ were compared with our nearest ones. On the scale that we had fixed beforehand, from the highest peaks of ZnO and MgO, r²SCAN's with a whole hole were 1.0 eV off on average, or 30% of the peaks' spacing, which misses our bar of 15%. That matched different peaks of MgO, so after seeing the spectra we set the scale here on ZnO alone. On it the miss is 0.5 eV (15%) with a whole hole in either functional, which is no fresh test. Half a hole does as well on the oxides, but gives no separate first peak in the hydroxide. The heights weren't checked, and we found no measured spectrum of a film like these or of a defect.", "series": "O K edges: oxygen vacancies in amorphous In–Ga–Zn oxide (In:Ga:Zn = 4:2:3)", "cell": {"name": "cell 4, site 80", "atoms_with_no_defect": "In32 Ga16 Zn24 O96", "side_Å": 12.96, "film's_density_g/cm³": 6.04}, "charge": "0", "metals_about_the_vacant_site_in_the_perfect_film": "In3Zn", "atoms_within_4_Å_of_the_defect_or_described_below,_by_their_numbers_in_this_cell,_xyz_in_Å": "the vacant site: 0.00 0.00 0.00; In 28: -1.44 -0.91 -0.52; Zn 64: 0.30 -0.15 1.79; In 7: 1.58 -1.83 -0.78; O 128: 2.44 -0.88 0.93; O 138: 1.63 2.34 0.00; O 149: -1.57 0.86 2.27; O 75: -1.53 1.60 -2.00; O 114: -0.28 -2.91 -0.62; In 12: -0.24 2.90 -0.94; O 150: -3.20 0.24 -0.20; O 116: 1.70 -0.57 -2.70; O 127: -2.34 -1.80 1.47; O 112: 0.87 1.19 3.17; O 163: 0.53 -1.75 3.00; Zn 60: -3.16 -0.02 1.75; O 100: -0.45 3.46 1.12; In 30: 1.53 2.83 2.03; Zn 68: -2.09 2.74 1.80; Zn 69: 1.28 1.14 -3.50; O 113: -2.41 -2.15 -2.26", "about_this_form": ["In r²SCAN this form's highest filled level lies 0.3 to 0.7 eV under the conduction edge. "], "O": "atom 116", "is": "the most changed O within 4 Å", "neighbours_(and_how_many_O_each_metal_has)": "Zn at 1.94 Å (4 O), Ga at 2.06 Å (5 O), Zn at 2.12 Å (5 O), In at 2.30 Å (5 O)", "from_the_defect_Å": 3.25, "in_the_perfect_film": "Zn at 1.91 Å (4 O), Zn at 2.05 Å (5 O), In at 2.13 Å (6 O)", "moved_from_there_Å": 0.71, "initial-state_shift_in_r²SCAN_eV": 0.05, "of_which_the_change_from_the_perfect_film_eV": 0.64, "absorption_in_the_perfect_film": {"cross-section_in_Mb_at_every_0.5_eV_from_528_eV": {"r²SCAN, whole hole": "0.00 0.00 0.00 0.01 0.03 0.09 0.21 0.31 0.45 0.64 0.82 0.97 0.97 0.86 0.85 0.76 0.66 0.64 0.61 0.60 0.57 0.53 0.49 0.46 0.46 0.46 0.45 0.43 0.42 0.41 0.43 0.43 0.39 0.35 0.35 0.41 0.45 0.44 0.44 0.44 0.45", "r²SCAN, half a hole": "0.00 0.00 0.01 0.03 0.09 0.17 0.24 0.33 0.45 0.58 0.79 0.98 0.97 0.98 0.98 0.89 0.86 0.84 0.84 0.80 0.71 0.62 0.57 0.58 0.59 0.58 0.55 0.52 0.50 0.51 0.52 0.48 0.42 0.40 0.44 0.48 0.49 0.49 0.49 0.50 0.51", "LAK, whole hole": "0.00 0.00 0.00 0.01 0.03 0.11 0.21 0.31 0.45 0.64 0.83 0.99 0.96 0.84 0.82 0.72 0.62 0.60 0.58 0.58 0.55 0.51 0.47 0.45 0.45 0.45 0.45 0.42 0.41 0.40 0.41 0.42 0.38 0.35 0.35 0.41 0.45 0.43 0.42 0.43 0.44"}, "peaks_in_eV_(and_Mb)": {"r²SCAN, whole hole": "533.7 (1.00)", "r²SCAN, half a hole": "534.7 (1.00)", "LAK, whole hole": "533.7 (1.01)"}, "edge_eV": {"r²SCAN, whole hole": 531.21, "r²SCAN, half a hole": 531.09, "LAK, whole hole": 531.19}, "mean_energy_eV": {"r²SCAN, whole hole": 538.48, "r²SCAN, half a hole": 538.57, "LAK, whole hole": 538.45}}, "absorption_with_the_defect": {"cross-section_in_Mb_at_every_0.5_eV_from_528_eV": {"r²SCAN, whole hole": "0.00 0.00 0.00 0.00 0.01 0.03 0.12 0.28 0.45 0.63 0.79 0.91 1.12 1.18 0.95 0.75 0.63 0.61 0.60 0.54 0.51 0.53 0.52 0.49 0.44 0.43 0.46 0.51 0.52 0.50 0.45 0.40 0.37 0.38 0.39 0.38 0.38 0.40 0.39 0.39 0.40", "r²SCAN, half a hole": "0.00 0.00 0.00 0.01 0.04 0.10 0.22 0.35 0.48 0.61 0.76 0.92 1.16 1.25 1.12 0.91 0.79 0.81 0.79 0.73 0.71 0.69 0.65 0.56 0.52 0.53 0.56 0.60 0.62 0.59 0.52 0.45 0.45 0.46 0.45 0.44 0.45 0.44 0.44 0.45 0.46", "LAK, whole hole": "0.00 0.00 0.00 0.00 0.01 0.04 0.14 0.30 0.46 0.64 0.81 0.94 1.13 1.11 0.87 0.70 0.61 0.59 0.58 0.51 0.49 0.50 0.49 0.47 0.42 0.42 0.45 0.49 0.50 0.48 0.44 0.40 0.37 0.38 0.39 0.38 0.38 0.40 0.39 0.38 0.40"}, "peaks_in_eV_(and_Mb)": {"r²SCAN, whole hole": "534.3 (1.20), 541.9 (0.52)", "r²SCAN, half a hole": "534.4 (1.26), 541.9 (0.62)", "LAK, whole hole": "534.2 (1.16), 541.9 (0.50)"}, "edge_eV": {"r²SCAN, whole hole": 531.41, "r²SCAN, half a hole": 531.13, "LAK, whole hole": 531.36}, "mean_energy_eV": {"r²SCAN, whole hole": 538.43, "r²SCAN, half a hole": 538.49, "LAK, whole hole": 538.4}}, "change_from_the_perfect_film_eV": {"edge": {"r²SCAN, whole hole": 0.2, "r²SCAN, half a hole": 0.04, "LAK, whole hole": 0.17}, "mean energy": {"r²SCAN, whole hole": -0.06, "r²SCAN, half a hole": -0.08, "LAK, whole hole": -0.04}}, "run_times": ["r²SCAN ground state, with core levels and field gradients, in VASP, 2 runs (167 to 168 atoms): 431 to 508 s each on 16 vCPUs (AMD EPYC, Intel Xeon).", "r²SCAN single point with a core hole, and its absorption at that density, in VASP, 2 runs (167 to 168 atoms): 2,457 to 2,823 s each on 16 vCPUs (AMD EPYC).", "r²SCAN single point with half a core hole, and its absorption at that density, in VASP, 2 runs (167 to 168 atoms): 2,006 to 2,207 s each on 16 vCPUs (AMD EPYC, Intel Xeon).", "LAK single point with a core hole, and its absorption at that density, in VASP, 2 runs (167 to 168 atoms): 2,711 to 2,819 s each on 16 vCPUs (AMD EPYC).", "LAK ground state, with core levels and field gradients, in VASP, 2 runs (167 to 168 atoms): 510 to 1,026 s each on 16 vCPUs (AMD EPYC, Intel Xeon)."]}